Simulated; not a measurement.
{"formula": "Ti4CoRh", "space_group": "P4/mmm", "property": "magnetic ground state among collinear orders", "method": {"name": "r²SCAN", "program": "dft", "known_error": "On metals of V to Ni other than oxides and halides in our tests, it told rightly whether a magnet has a net moment or is an antiferromagnet in 82 of 96, made strong magnets' net moments 14% too large on average, and gave moments to 13 of 22 that have no magnetic order. Its competing phases and elements may have used any of our builds. Put on one zero, their energies agreed within 0.13 meV per atom in nine of ten, but about one magnetic run in fifty ended in another state."}, "notes": ["The moments are spins alone, and a site's is that within a sphere whose radius is about 0.4 of its atom's shortest bond.", "A label such as Ti1 counts that element's sites, in the structure's order.", "r²SCAN puts the magnetic metals Cr, Fe and Co too low in energy beside many of their compounds, so one that has been made can seem unstable, most of all where that element is among its competing phases.", "Plain r²SCAN's moments in the antiferromagnetic metals that we tested were about right where the measured ones are large, but 1 to 2 μB too high where those are about 2 μB or less. Plain r²SCAN also gives moments, small or large, to many metals that have no magnetic order."], "caution": "Some of these results are doubtful; see the notes after them.", "structure": {"cell": {"a": 3.03, "c": 9.687}, "sites": [["Ti", "2g", 0, 0, 0.3359], ["Ti", "2h", 0.5, 0.5, 0.1527], ["Co", "1a", 0, 0, 0], ["Rh", "1d", 0.5, 0.5, 0.5]], "relaxed_in": "r²SCAN", "starting_structure": "a calculated one from the Open Quantum Materials Database"}, "values": {"magnetic_order": "antiferromagnetic", "kind_of_order_is_decided_in_this_method": false, "net_moment_μB_per_formula_unit": 0.0, "site_moments_μB": {"Ti1": [0.03, -0.03], "Ti2": [0.17, -0.17], "Co": [1.25, -1.25]}, "list_of_orders": [{"order": "parallel spins", "energy_meV_per_magnetic_atom": 0}, {"order": "the ground state's order (spins opposed in none of the Co–Co pairs at 3.03 Å, none at 4.29 Å and all at 9.69 Å)", "energy_meV_per_magnetic_atom": 1.7}, {"order": "spins opposed in 1/4 of the Co–Co pairs at 3.03 Å, half at 4.29 Å and none at 9.69 Å", "energy_meV_per_magnetic_atom": 56}, {"order": "spins opposed in half of the Co–Co pairs at 3.03 Å, all at 4.29 Å and all at 9.69 Å", "energy_meV_per_magnetic_atom": 59}, {"order": "spins opposed in all of the Co–Co pairs at 3.03 Å, none at 4.29 Å and none at 9.69 Å", "energy_meV_per_magnetic_atom": 104}]}, "ground_state": {"method": "r²SCAN", "program": "dft", "energy_above_hull_meV_per_atom": 13}, "notes_on_the_results": {"notes": ["By their coarse meshes of k-points, the list's energies can be several meV off.", "The magnetic order is undecided, since the lowest states are too close to rank with confidence. One of them has a net moment of 0.5 μB per formula unit, and the values are for another. Spins are parallel out to 9.58 Å, and opposed in all of the Co–Co pairs at 9.69 Å and in all at 10.15 Å. The spins form alternating (001) layers, 9.7 Å apart.", "This is the lowest state found from nine collinear starts. The list's distances and energies, per Co, are from rougher runs with fewer k-points, on the structure relaxed from parallel spins. With the full k-points, and relaxed only where that promised a gain, this state lies 0.8 meV per Co below parallel spins. Relaxing this order promised next to no gain, so its structure is the one to which the parallel start relaxed. The list leaves out further states, from +60 up."]}}